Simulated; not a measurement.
{"formula": "Ca2PtAlO6", "space_group": "P2_1/c", "property": "electric field gradients and quadrupole couplings", "method": {"name": "r²SCAN", "program": "dft", "known_error": "In our tests on 74 crystals, 83 quadrupole couplings of various elements lay typically 10% from the measured ones, and within 25% four times in five, though small ones can be far off."}, "notes": ["The gradients are for atoms at rest. Vzz is the tensor's principal value of largest size. A coupling is the size of eQVzz/h, for the isotope's tabulated quadrupole moment Q (Stone, IAEA, INDC(NDS)-0833, 2021). A site's number counts its element's sites in the structure's order.", "Spin–orbit coupling is left out, which can move the gradients at and beside Pt. In our tests it moved some heavy elements' by next to nothing, and Bi's in Bi₂Se₃ by over half."], "caution": "Some of these results are doubtful; see the notes after them.", "structure": {"cell": {"a": 5.312, "b": 5.4, "c": 9.214, "beta": 125.18}, "sites": [["Ca", "4e", 0.2396, 0.0474, 0.75], ["Pt", "2a", 0, 0, 0], ["Al", "2d", 0.5, 0, 0.5], ["O", "4e", 0.1688, 0.201, 0.4588], ["O", "4e", 0.2574, 0.7126, 0.4569], ["O", "4e", 0.3373, 0.0188, 0.2561]], "relaxed_in": "r²SCAN", "starting_structure": "a calculated one from the Alexandria database"}, "values": {"sites": {"Ca": {"Vzz_1e21_V_per_m2": -2.32, "asymmetry": 0.59, "isotope": "43Ca", "quadrupole_coupling_size_MHz": 2.29, "highest_NQR_line_MHz": 0.473}, "Pt": {"Vzz_1e21_V_per_m2": null}, "Al": {"Vzz_1e21_V_per_m2": -0.26, "asymmetry": 0.41, "Vzz_axis": "towards a neighbouring O", "isotope": "27Al", "quadrupole_coupling_size_MHz": 0.933, "highest_NQR_line_MHz": 0.271}, "O1": {"Vzz_1e21_V_per_m2": 11.9, "asymmetry": 0.25, "isotope": "17O", "quadrupole_coupling_size_MHz": 7.38, "highest_NQR_line_MHz": 2.19}, "O2": {"Vzz_1e21_V_per_m2": 12.1, "asymmetry": 0.21, "isotope": "17O", "quadrupole_coupling_size_MHz": 7.49, "highest_NQR_line_MHz": 2.23}, "O3": {"Vzz_1e21_V_per_m2": 11.9, "asymmetry": 0.17, "isotope": "17O", "quadrupole_coupling_size_MHz": 7.34, "highest_NQR_line_MHz": 2.19}}}, "ground_state": {"method": "r²SCAN", "program": "dft", "energy_above_hull_meV_per_atom": 42, "magnetic_order": "none"}, "notes_on_the_results": {"notes": ["In 10²¹ V/m², Vzz comes out as +12.1 (asymmetry 0.10) at Pt. That isn't given as a value, since it's what is left of large parts that cancel, on which our codes have disagreed.", "By Löwdin's projections, Al's p orbital along the axis of Vzz holds 0.46 electrons, and the two across it 0.45 each on average. These counts move charge from anions to cations, so they compare only between sites with like neighbours, and to about 0.03 electron. In our tests an imbalance of under 0.2 electron followed the gradient poorly.", "At Ca, O1, O2 and O3, a coarser mesh of k-points may change the gradient by up to a quarter, or by 0.04 × 10²¹ V/m² where it is small."]}, "run_times": {"this_property": ["r²SCAN single point with electric field gradients, 2 runs (20 atoms): 10 s (420 k-points) and 28 s (840 k-points) on 16 vCPUs (AMD EPYC).", "r²SCAN single point (20 atoms, 420 k-points): 20 s on 16 vCPUs (AMD EPYC).", "Together these used 15 vCPU-minutes."]}}